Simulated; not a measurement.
{"formula": "RbYVCl6", "space_group": "P-31c", "property": "Bader charges", "method": {"name": "r²SCAN+U+rVV10 (U = 1 eV on V), with Bader's analysis of the density", "program": "our DFT code", "known_error": "In our tests on over 100 crystals, our DFT code's and VASP's mean charges of an element differed by 0.01 e in the median, and by about 0.3 e at most, in perchlorates, where our DFT code's match a calculation with all the electrons."}, "notes": ["A Bader charge is not an oxidation state: in a salt it's usually smaller, and in an alloy it also counts how the atoms share the space.", "Our own script averages the atoms' charges, and gives any maximum of the density on a bond between two like atoms of a non-metal or metalloid to those atoms.", "The remaining notes are on the crystal's structure and ground state.", "In our tests on five chlorides and bromides, the gap in r²SCAN with a U was up to 1.5 eV too narrow.", "r²SCAN+U+rVV10 can choose the wrong magnetic order, or give one to a crystal that really has none."], "caution": "The crystal's structure or ground state is in some doubt; see the notes after the results.", "structure": {"cell": {"a": 6.624, "c": 14.452}, "sites": [["Rb", "2b", 0, 0, 0], ["Y", "2c", "1/3", "2/3", 0.25], ["V", "2d", "2/3", "1/3", 0.25], ["Cl", "12i", 0.0155, 0.3728, 0.6484]], "relaxed_in": "r²SCAN+U+rVV10 (U = 1 eV on V)", "starting_structure": "a calculated one from the Alexandria database"}, "values": {"mean_charges_e": {"Rb": 0.89, "Y": 2.19, "V": 1.45, "Cl": -0.75}, "mean_basin_volumes_Å3": {"Rb": 28.6, "Y": 13.9, "V": 11.4, "Cl": 33.2}}, "ground_state": {"method": "r²SCAN+U+rVV10", "program": "our DFT code", "energy_above_hull_meV_per_atom": 37, "magnetic_order": "ferromagnetic", "kind_of_order_is_decided_in_this_method": false}, "notes_on_the_results": {"notes": ["The basins leave out 8% of the cell, where the density is under 0.001 electrons per bohr³.", "The remaining notes are on the crystal's structure and ground state.", "The magnetic order is undecided, since the lowest states are too close to rank with confidence."]}, "run_times": {"this_property": ["Our DFT code, r²SCAN+U+rVV10 single point with Bader charges (18 atoms, 75 k-points, spin-polarised): 34 s on 16 vCPUs (Intel Xeon)."]}}